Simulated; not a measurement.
{"conductor": "NiAl (CsCl type)", "boundary": "Σ5 (310)[001] symmetric tilt boundary", "disorientation_deg": 36.9, "guest": "Ni in place of Al", "series": ["The resistance that guests add to the Σ5 (310)[001] symmetric tilt boundary of NiAl (CsCl type)", "The resistance that Ni adds to conductors' grain boundaries"], "method": "Landauer transmission at zero bias between two semi-infinite perfect crystals, from plane-wave PAW DFT in our DFT code, in r²SCAN, PBEsol and LAK (the meta-GGA of Lebeda, Aschebrock and Kümmel), all on one structure. The junction's potential comes from a slab of 110 atoms, with about 15 Å or more of each crystal, k-points that span 38 Å or more, a Gaussian smearing of 0.1 eV and no search for lower electronic states. Each crystal's potential comes from a bulk run of its own. The plane waves fade out smoothly around 480 eV in r²SCAN, 360 eV in PBEsol and 570 eV in LAK. The conductance per area, G, is averaged over the electrons' energies at 300 K, with the atoms at rest, and is summed over 1,242 inequivalent k-points in r²SCAN, which the program refined. With G₁ and G₂ the perfect crystals' ballistic conductances, the specific resistance is 1/G − (1/G₁ + 1/G₂)/2, a formula that takes the arriving electrons' directions to be randomised. 1 fΩ m² is 10⁻¹⁵ Ω m². Those sizes and methods are of the cell with 3.86 guests per nm². The clean boundary has the same cutoffs, in its own repeat.", "structure_found_by": "The clean boundary is flat, ordered and at 0 K. 664 trials on interatomic potentials, ranked by the learned potential PET-MAD, proposed its forms, at the crystal's own composition. r²SCAN relaxed the best in a periodic bicrystal, whose boundaries are about 13 Å apart, and this is the lowest that ended soundly, or the simplest that ties with it. It was then set between two perfect crystals at r²SCAN's lattice, which were held at the offset of that bicrystal's grains, and r²SCAN relaxed the 19 Å between them again, in a slab with about 7 Å or more of each. At 1.29 guests per nm², a learned potential proposed the guest's sites, r²SCAN relaxed 4 of them, and the lowest sound one was taken. Each denser cell starts from that site in a smaller repeat, with no new search, so it needn't be the lowest form at its coverage, and whether it would form wasn't calculated. Every cell was relaxed as a bicrystal with guests at one of its two boundaries, whose grains could part and slide, and then between perfect crystals as the clean one was. The guests are an ordered array, and not a random one. The dilute guest had no moment over 0.1 μB, so no cell has spin.", "tests": "On 15 ordered grain boundaries in 11 conductors, 25 Å of each crystal in the slab changed the resistance by at most 0.5%. Relaxing a region about 10 Å thicker around each of those boundaries changed its resistance by at most 2%. As a second code, SIESTA with TBtrans repeated 200 of our smaller ordered boundaries in PBEsol, on the same structures and by the same formula. Of those, 95 had a guest, and 183 were drawn at random. It gave no result on 2 more. Our DFT code's whole resistance differed from SIESTA's by a median 1.3%, and by at most 20%. In seven null tests, in which the guest was the host's own atom in a shaken supercell, the resistance came within 1.5% of the clean boundary's, and our margin for a real change is twice that. Without the refined run, what the guests add in the main method moved by a median 0.2% of the clean boundary's resistance, and by at most 3%, in 51 cells of 19 cases. A null test at copper's coherent twin was then 3.6% off, so without that run the margin is 7% at a boundary that reflects under a tenth.", "lab_check": "We found no usable measurement of what a known amount of an impurity adds to a boundary's resistance. On elemental metals' clean boundaries this method missed its lab check, as in earlier studies, since real polycrystals resisted up to several times as much.", "the_dilute_site": {"about": "In r²SCAN, PBEsol and RPBE, on r²SCAN's structures, scaled to each method's lattice, at a fixed length and at 0 K. A negative energy favours the boundary over the guest's lowest such site in the bulk. In 20 tests, twice the area moved such an energy by about 0.04 eV on average (3 to 6% of the mean size), and by 0.2 eV at most. The lab check above isn't of these energies.", "sort": "in place of Al", "distance_from_the_boundary's_plane_A": 1.26, "segregation_energy_eV": {"r²SCAN": -0.61, "PBEsol": -0.6, "RPBE": -0.56}}, "by_coverage": [{"guests_per_nm2": 1.29, "guests'_spacing_along_their_rows_and_between_those_A": [8.6, 9.0], "doubts": ["Some of these results are doubtful; see the notes after them."], "results": {"r²SCAN": {"specific_resistance_fOhm_m2": 0.557, "conductance_per_fOhm_m2": 0.6426, "perfect_crystal's_ballistic_conductance_per_fOhm_m2": 1.0, "percent_of_channels_reflected": 35.8, "program's_estimate_of_the_k_sum's_error_in_the_conductance_percent": 0.8}, "PBEsol": {"specific_resistance_fOhm_m2": 0.546, "conductance_per_fOhm_m2": 0.6496, "perfect_crystal's_ballistic_conductance_per_fOhm_m2": 1.01, "percent_of_channels_reflected": 35.5, "program's_estimate_of_the_k_sum's_error_in_the_conductance_percent": 0.8}, "LAK": {"specific_resistance_fOhm_m2": 0.572, "conductance_per_fOhm_m2": 0.6356, "perfect_crystal's_ballistic_conductance_per_fOhm_m2": 0.998, "percent_of_channels_reflected": 36.3, "program's_estimate_of_the_k_sum's_error_in_the_conductance_percent": 0.8}}, "clean_boundary's_specific_resistance_fOhm_m2": {"r²SCAN": 0.575, "PBEsol": 0.556, "LAK": 0.595}, "added_resistance_fOhm_m2": {"r²SCAN": -0.017, "PBEsol": -0.01, "LAK": -0.023}, "added_as_percent_of_the_clean": {"r²SCAN": -3, "PBEsol": -2, "LAK": -4}, "agreement": "The change is within our margin of 3% in some of the methods.", "in_r²SCAN": {"guest's_neighbours_within_1.25_times_its_shortest_bonds_A": {"Al": [2.33, 2.62, 2.64, 2.72, 2.72, 2.9], "Ni": [2.47, 2.47, 2.52, 2.52, 2.67, 2.67]}, "widening_over_the_clean_boundary_A": -0.04, "grains'_slide_from_the_start_A": 0.06, "largest_change_in_a_distance_under_3.5_A_from_the_start_A": 0.03, "guest's_Bader_charge_e": "left out, as the program doubted its basins"}, "notes_on_the_results": {"doubts": ["In r²SCAN and PBEsol and LAK this cell or the clean one lacks the second, refined self-consistent run, so their difference is less sure."]}}, {"guests_per_nm2": 3.86, "guests'_spacing_along_their_rows_and_between_those_A": [2.9, 9.0], "doubts": ["Some of these results are doubtful; see the notes after them."], "results": {"r²SCAN": {"specific_resistance_fOhm_m2": 0.597, "conductance_per_fOhm_m2": 0.6265, "perfect_crystal's_ballistic_conductance_per_fOhm_m2": 1.0, "percent_of_channels_reflected": 37.4, "program's_estimate_of_the_k_sum's_error_in_the_conductance_percent": 0.6}, "PBEsol": {"specific_resistance_fOhm_m2": 0.593, "conductance_per_fOhm_m2": 0.63, "perfect_crystal's_ballistic_conductance_per_fOhm_m2": 1.01, "percent_of_channels_reflected": 37.4, "program's_estimate_of_the_k_sum's_error_in_the_conductance_percent": 0.6}, "LAK": {"specific_resistance_fOhm_m2": 0.601, "conductance_per_fOhm_m2": 0.6239, "perfect_crystal's_ballistic_conductance_per_fOhm_m2": 0.998, "percent_of_channels_reflected": 37.5, "program's_estimate_of_the_k_sum's_error_in_the_conductance_percent": 0.5}}, "clean_boundary's_specific_resistance_fOhm_m2": {"r²SCAN": 0.575, "PBEsol": 0.556, "LAK": 0.595}, "added_resistance_fOhm_m2": {"r²SCAN": 0.022, "PBEsol": 0.037, "LAK": 0.006}, "added_as_percent_of_the_clean": {"r²SCAN": 4, "PBEsol": 7, "LAK": 1}, "agreement": "The change is within our margin of 3% in some of the methods.", "in_r²SCAN": {"guest's_neighbours_within_1.25_times_its_shortest_bonds_A": {"Al": [2.29, 2.68, 2.69, 2.78], "Ni": [2.43, 2.43, 2.49, 2.49, 2.69, 2.69, 2.86, 2.86]}, "widening_over_the_clean_boundary_A": -0.13, "grains'_slide_from_the_start_A": 0.26, "largest_change_in_a_distance_under_3.5_A_from_the_start_A": 0.22, "guest's_Bader_charge_e": -0.58}, "notes_on_the_results": {"doubts": ["In r²SCAN and PBEsol and LAK this cell or the clean one lacks the second, refined self-consistent run, so their difference is less sure."]}}], "the_boundary": {"about": "In r²SCAN, for the clean boundary in the periodic bicrystal. A bond joins unlike atoms within 3.1 Å. An atom is disturbed if its neighbours lie, as a root mean square, over a tenth of the shortest bond from their places in either grain.", "lattice_constants_A": [2.864, 2.864, 2.864], "energy_J_m2": 1.22, "excess_volume_A3_per_A2": 0.39, "repeat's_area_A2": 25.9, "the_boundary's_plane_is": "a mirror", "disturbed_atoms_per_nm2": 38.6, "net_bonds_missing_per_nm2": 15.4, "shortest_distances_A": {"bicrystal": {"Al–Al": 2.55, "Al–Ni": 2.41, "Ni–Ni": 2.36}, "bulk": {"Al–Al": 2.86, "Al–Ni": 2.48, "Ni–Ni": 2.86}}}, "structure_at_3.86_guests_per_nm2": {"guest's_place_among_the_atoms_between_counted_from_0": 18, "repeat_in_the_plane_A": [[2.8638, 0.0, 0.0], [0.0, 9.056, 0.0]], "lower_crystal": {"fills_the_heights_below_A": 3.378, "vectors_A": [[2.8638, 0.0, 0.0], [0.0, 9.056, 0.0], [0.0, -2.7168, 0.9056]], "atoms_A": [["Ni", 0.001, 5.418, 4.736], ["Al", 1.433, 4.512, 6.548]]}, "atoms_between_A": [["Al", 1.433, 3.604, 3.837], ["Ni", 0.001, 8.135, 3.818], ["Al", 1.433, 0.894, 4.74], ["Ni", 0.001, 5.422, 4.731], ["Al", 1.433, 7.241, 5.639], ["Ni", 0.001, 2.702, 5.66], ["Al", 1.433, 4.521, 6.547], ["Ni", 0.001, 9.059, 6.559], ["Ni", 0.001, 6.325, 7.446], ["Al", 1.433, 1.799, 7.477], ["Al", 1.433, 8.151, 8.343], ["Ni", 0.001, 3.621, 8.351], ["Al", 1.433, 5.437, 9.296], ["Ni", 0.001, 0.88, 9.316], ["Ni", 0.001, 7.273, 10.075], ["Al", 1.433, 2.706, 10.172], ["Ni", 0.001, 4.47, 11.044], ["Al", 1.433, 8.966, 11.177], ["Ni", 1.433, 6.357, 11.814], ["Ni", 0.001, 1.802, 11.883], ["Al", 1.433, 3.824, 12.969], ["Ni", 0.001, 8.27, 13.052], ["Al", 1.433, 6.531, 14.093], ["Ni", 0.001, 2.117, 14.2], ["Al", 1.433, 0.235, 14.797], ["Ni", 0.001, 4.707, 14.952], ["Ni", 0.001, 7.481, 15.828], ["Al", 1.433, 2.956, 15.909], ["Ni", 0.001, 1.107, 16.709], ["Al", 1.433, 5.663, 16.755], ["Al", 1.433, 8.379, 17.632], ["Ni", 0.001, 3.874, 17.697], ["Al", 1.433, 2.035, 18.552], ["Ni", 0.001, 6.582, 18.558], ["Ni", 0.001, 0.231, 19.434], ["Al", 1.433, 4.775, 19.489], ["Al", 1.433, 7.486, 20.373], ["Ni", 0.001, 2.948, 20.365], ["Al", 1.433, 1.134, 21.269], ["Ni", 0.001, 5.674, 21.299], ["Al", 1.433, 3.852, 22.183], ["Ni", 0.001, 8.384, 22.197]], "upper_crystal": {"fills_the_heights_above_A": 22.639, "vectors_A": [[-2.8638, 0.0, 0.0], [0.0, -9.056, 0.0], [0.0, 2.7168, 0.9056]], "atoms_A": [["Ni", 2.865, 3.859, 17.658], ["Al", 1.433, 4.765, 19.47]]}}, "run_times": ["r²SCAN relaxation between two leads, in our DFT code (74 atoms): 13 s on one H200.", "r²SCAN relaxation of a bicrystal and its third vector, in our DFT code (168 atoms): 91 s on 32 vCPUs (AMD EPYC).", "r²SCAN relaxation of a bicrystal and its third vector, in our DFT code (168 atoms): 9 s on one H200.", "r²SCAN relaxation between two leads, in our DFT code, 2 runs (74 to 222 atoms): 87 to 623 s each on 32 vCPUs (AMD EPYC 9755).", "r²SCAN transmission in our DFT code (330 atoms): 390 s on one H100.", "PBEsol transmission in our DFT code (330 atoms): 368 s on one H100.", "LAK transmission in our DFT code (330 atoms): 474 s on one H100.", "r²SCAN transmission in our DFT code, 2 runs (110 atoms): 701 to 2,219 s each on 32 vCPUs (AMD EPYC 9755, Intel Xeon).", "PBEsol transmission in our DFT code, 2 runs (110 atoms): 634 to 1,767 s each on 32 vCPUs (AMD EPYC 9755, Intel Xeon).", "LAK transmission in our DFT code, 2 runs (110 atoms): 536 to 2,202 s each on 32 vCPUs (AMD EPYC, AMD EPYC 9755).", "r²SCAN relaxation of a bicrystal and its third vector, in our DFT code, 2 runs (56 atoms): 21 to 105 s each on 16 vCPUs (AMD EPYC, Intel Xeon 6975P-C)."]}